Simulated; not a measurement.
{"material": "amorphous SiO₂/largely crystalline HfO₂ with an oxide layer of 75% Pr and 25% Gd", "family": "dipole layers between amorphous silica and largely crystalline hafnia", "design": {"dopant": "Pr", "codopant": "Gd", "share": 25}, "added_cations_1e14_per_cm2": {"Gd": 1.81, "Pr": 5.44}, "method": "Learned potentials made this structure. NEP89 quenched the two films, and PET-MAD relaxed them, and then, with every mass set to 25 u, melted the middle of the stack at 5000 K, held it at 3200 K for 4.5 ps, cooled it to 1400 K in 9 ps and then to 100 K, and relaxed it. r²SCAN in VASP at 420 eV (PAW, Γ point, dipole correction) then relaxed it for up to 12 steps, towards 0.12 eV/Å. Atoms tagged 0 stayed where the potentials put them, and those tagged 2 moved as one body. A threshold shift is the vacuum step of a blank, which is the same stack with a layer of HfO₂, less this stack's. The learned potential is poor for open 4f shells, so it melted Y in place of Gd, and only the DFT relaxation tells the two apart. There Gd is trivalent, with its 4f electrons held in the core, so their levels are left out of the gap. The learned potential is poor for open 4f shells, so it melted La in place of Pr, and only the DFT relaxation tells the two apart. There Pr is trivalent, with its 4f electrons held in the core, so their levels are left out of the gap. Our DFT code has no PAW file of Eu, Gd or Yb with 4f in the core, so VASP calculated these cells. The undoped ones are our DFT code's.", "check_against_measurements": "This method missed its check: for six elements, differences between mean shifts were 0.32 V off, where 0.25 was allowed and predicting no change gives 0.44. That supports a large change's direction, and not its size. The other quantities are unchecked. Measured with Gd alone, in other stacks: about −0.35 V from a cap of unknown dose, though +0.11 V without the gate's silicon overlayer (Caraveo-Frescas et al., Applied Physics Letters, 2012). No measured shift was compared for Pr.", "limits": "There is no silicon channel, gate metal or fixed charge, and the layer was put at the interface by hand. The potentials have no explicit long-range electrostatics. PET-MAD's energies favour large dipoles more than r²SCAN's do, so it probably exaggerates differences between layers. The slab's free faces can set its gap. The melt's height is fixed by an assumed volume for each oxide, which the added thickness mostly repeats.", "note": "This is one small glass. Its step scatters from glass to glass by 0.6 to 1.2 V, depending on the layer, so only the mean of many is a prediction. A state's shares are of its weight inside VASP's PAW spheres, and another division would give other shares.", "caution": "Some of these results are doubtful; see the notes after them.", "zero_of_the_shifts": "The blank only adds HfO₂ to HfO₂, which should shift nothing, yet its vacuum step lies 0.26 ± 0.05 V from that of the stack with no layer, for an unknown cause. So the zero of these shifts is unsure by about that much, and those from the blank were mostly more negative than the measured ones.", "threshold_shift_of_all_cells_V": {"mean": -0.551, "standard_error": 0.065, "cells": 128, "mean_from_the_stack_with_no_layer": -0.287}, "r2SCAN": {"vacuum_step_hafnia_less_silica_eV": -0.449, "slab_gap_eV": 3.81, "highest_filled_state_shares": {"O": 0.94, "Si": 0.0, "Hf": 0.06, "Pr": 0.0, "Gd": 0.0}, "lowest_empty_state_shares": {"O": 0.2, "Si": 0.0, "Hf": 0.71, "Pr": 0.05, "Gd": 0.03}, "threshold_shift_V": -0.325, "largest_force_left_eV_per_angstrom": 0.244, "dopants": {"Gd": {"effective_coordination_number": 5.34, "oxygen_bond_angstrom": 2.309, "share_of_its_oxygens_on_Si": 0.5, "share_of_its_oxygens_on_Hf": 0.58}, "Pr": {"effective_coordination_number": 5.57, "oxygen_bond_angstrom": 2.447, "share_of_its_oxygens_on_Si": 0.5, "share_of_its_oxygens_on_Hf": 0.58}}, "Si_O_Si_bridges": 40, "oxygens_on_one_Si": 16, "O_O_bonds": 0}, "structure_from_the_learned_potentials": {"cell_angstrom": [10.5, 10.5, 30.0], "elements": "O O O O O O Si O O O O Si O Si O O O O O O Si Si O O O Si O O Si Si O O Si O O O Si Si O O O Si O Si O Si O O O O O Si Si Si O O Si Si O Si O Si O Si O O O Si O O O Si O O O Hf O O O Hf Hf Hf O O O Hf Hf O O O O O O O O O O O Hf O O Hf O Hf O Hf O O Hf Hf O O Hf O O Hf Hf Hf O O O O O Hf Hf Hf O O O O O O Hf O O O Hf Hf O O Hf Hf O O Pr Gd Gd O Pr O O O O O O Pr O O Pr O O Pr O Pr", "tags": "10001101011011010100010001101011110100110100101110011000110110110010001012112222121121221212222111111221211221212112211222212111121221121112221211111111111111111111", "positions_angstrom": [[1.715, 6.783, 12.817], [0.661, 9.747, 8.451], [6.392, 0.08, 6.187], [7.056, 6.276, 8.076], [8.683, 1.618, 12.206], [6.531, 4.411, 9.906], [3.548, 4.322, 8.698], [2.98, 2.173, 12.207], [1.014, 5.761, 5.828], [1.884, 8.705, 10.716], [8.716, 4.436, 12.74], [2.032, 4.522, 6.127], [7.29, 5.676, 15.486], [6.831, 9.713, 10.163], [0.21, 8.219, 6.333], [8.804, 2.08, 9.743], [8.786, 9.761, 7.176], [3.97, 5.198, 10.018], [6.623, 9.384, 8.601], [3.448, 2.837, 9.346], [7.683, 5.137, 9.007], [5.881, 7.668, 12.374], [4.848, 4.446, 7.729], [6.923, 8.059, 6.251], [3.56, 4.6, 5.476], [10.309, 5.916, 9.773], [5.201, 3.706, 12.013], [0.083, 6.417, 8.24], [1.664, 10.004, 9.762], [8.781, 2.547, 8.201], [7.914, 4.237, 17.723], [3.538, 3.982, 14.1], [2.07, 0.817, 12.392], [3.024, 10.15, 13.012], [0.452, 0.403, 6.073], [0.828, 1.227, 13.304], [10.4, 6.648, 6.63], [6.131, 1.59, 6.754], [0.554, 4.568, 10.204], [0.633, 4.162, 14.372], [1.228, 3.154, 5.678], [10.395, 3.38, 15.553], [7.602, 1.926, 7.313], [0.953, 1.858, 6.64], [0.006, 7.073, 10.864], [5.069, 4.354, 6.122], [8.698, 5.784, 10.034], [6.038, 8.716, 11.126], [6.549, 0.816, 10.56], [2.431, 1.623, 7.249], [10.278, 2.245, 7.694], [3.789, 9.112, 14.03], [8.175, 1.037, 10.801], [3.51, 1.493, 8.441], [5.62, 2.829, 5.802], [5.017, 1.381, 7.907], [7.469, 4.225, 16.214], [5.328, 4.899, 10.885], [8.871, 6.285, 6.143], [4.144, 2.94, 13.072], [1.278, 0.619, 10.928], [7.275, 6.494, 6.485], [5.78, 6.202, 11.699], [0.994, 7.863, 11.86], [2.263, 4.556, 7.739], [8.531, 4.134, 8.069], [8.454, 9.928, 10.537], [10.399, 9.663, 7.006], [6.222, 5.468, 5.73], [3.064, 0.186, 9.25], [2.084, 1.55, 18.496], [7.186, 9.444, 7.066], [7.912, 6.788, 20.849], [4.04, 10.385, 24.512], [3.053, 9.634, 19.517], [9.432, 8.176, 20.464], [9.277, 2.738, 22.511], [7.537, 7.945, 24.467], [7.542, 10.388, 24.515], [5.788, 3.986, 24.095], [5.747, 2.796, 20.38], [7.539, 1.328, 22.99], [6.305, 3.117, 15.866], [7.552, 1.436, 20.745], [4.038, 2.692, 24.462], [0.357, 1.359, 17.562], [4.043, 6.572, 22.989], [9.29, 0.208, 22.701], [2.527, 4.808, 18.735], [4.037, 5.135, 24.52], [0.512, 6.776, 20.813], [2.283, 2.732, 22.509], [0.543, 5.132, 24.524], [9.285, 7.986, 22.509], [5.792, 0.209, 22.697], [5.816, 1.696, 18.727], [5.189, 1.894, 13.739], [9.168, 1.59, 18.591], [10.415, 7.992, 17.088], [9.446, 6.989, 18.563], [9.918, 4.415, 19.564], [5.792, 9.237, 24.087], [5.785, 2.736, 22.506], [5.848, 0.92, 15.528], [7.538, 5.137, 24.524], [9.24, 2.749, 20.443], [6.404, 6.454, 18.366], [0.533, 2.69, 24.465], [9.287, 3.987, 24.099], [7.901, 5.526, 19.3], [5.791, 5.456, 22.705], [4.0, 1.571, 20.851], [7.54, 6.575, 22.994], [5.019, 4.272, 19.303], [3.792, 6.824, 20.491], [2.293, 9.234, 24.087], [0.543, 6.569, 22.992], [7.45, 0.499, 18.758], [6.86, 10.306, 16.965], [2.299, 7.981, 22.502], [7.532, 2.694, 24.467], [4.047, 7.943, 24.46], [9.291, 5.46, 22.712], [2.13, 7.957, 20.323], [4.039, 1.323, 22.987], [2.236, 0.736, 20.342], [4.059, 5.414, 16.714], [1.65, 7.419, 18.386], [0.444, 1.645, 20.829], [0.548, 7.94, 24.459], [0.618, 9.44, 20.454], [2.291, 5.454, 22.702], [9.29, 9.239, 24.092], [7.5, 3.948, 20.497], [0.557, 6.257, 16.375], [0.541, 10.381, 24.518], [0.767, 5.365, 18.359], [4.368, 6.2, 18.607], [4.538, 8.033, 17.575], [2.288, 0.206, 22.698], [0.538, 1.322, 22.992], [2.289, 3.986, 24.095], [4.048, 1.02, 16.494], [5.792, 7.985, 22.502], [2.563, 5.941, 14.801], [7.285, 2.902, 13.464], [3.159, 9.614, 17.237], [0.526, 3.594, 17.074], [0.139, 3.358, 12.038], [9.075, 8.29, 15.68], [4.442, 7.889, 13.137], [10.479, 8.693, 12.84], [7.617, 1.026, 14.533], [7.122, 7.74, 13.396], [5.12, 9.653, 14.827], [6.513, 7.84, 16.392], [2.793, 8.54, 15.173], [10.448, 1.72, 15.648], [3.94, 3.189, 17.432], [8.217, 9.33, 19.38], [8.783, 3.631, 15.355], [9.56, 10.389, 14.096], [0.71, 9.92, 17.114], [9.016, 6.459, 13.766]]}, "structure_after_r2SCAN": {"cell_angstrom": [10.5, 10.5, 30.0], "elements": "O O O O O O Si O O O O Si O Si O O O O O O Si Si O O O Si O O Si Si O O Si O O O Si Si O O O Si O Si O Si O O O O O Si Si Si O O Si Si O Si O Si O Si O O O Si O O O Si O O O Hf O O O Hf Hf Hf O O O Hf Hf O O O O O O O O O O O Hf O O Hf O Hf O Hf O O Hf Hf O O Hf O O Hf Hf Hf O O O O O Hf Hf Hf O O O O O O Hf O O O Hf Hf O O Hf Hf O O Pr Gd Gd O Pr O O O O O O Pr O O Pr O O Pr O Pr", "tags": "10001101011011010100010001101011110100110100101110011000110110110010001012112222121121221212222111111221211221212112211222212111121221121112221211111111111111111111", "positions_angstrom": [[1.448, 6.978, 12.782], [0.661, 9.747, 8.451], [6.392, 0.08, 6.187], [7.056, 6.276, 8.076], [8.563, 1.797, 12.187], [6.493, 4.501, 9.944], [3.548, 4.322, 8.698], [2.777, 2.504, 12.162], [1.014, 5.761, 5.828], [1.773, 8.886, 10.8], [8.592, 4.704, 12.657], [2.032, 4.522, 6.127], [7.103, 6.073, 15.306], [6.74, 9.856, 10.136], [0.21, 8.219, 6.333], [8.833, 2.123, 9.744], [8.786, 9.761, 7.176], [3.911, 5.289, 9.954], [6.623, 9.384, 8.601], [3.448, 2.837, 9.346], [7.683, 5.137, 9.007], [5.72, 7.889, 12.306], [4.848, 4.446, 7.729], [6.923, 8.059, 6.251], [3.56, 4.6, 5.476], [10.311, 6.035, 9.796], [5.038, 4.002, 12.049], [0.083, 6.417, 8.24], [1.62, 10.11, 9.756], [8.781, 2.547, 8.201], [7.679, 4.698, 17.567], [3.365, 4.199, 14.17], [1.958, 1.078, 12.271], [2.957, 10.434, 12.85], [0.452, 0.403, 6.073], [0.693, 1.41, 13.181], [10.4, 6.648, 6.63], [6.131, 1.59, 6.754], [0.679, 4.8, 10.315], [0.452, 4.545, 14.238], [1.228, 3.154, 5.678], [10.179, 3.801, 15.424], [7.602, 1.926, 7.313], [0.953, 1.858, 6.64], [-0.163, 7.332, 10.744], [5.069, 4.354, 6.122], [8.724, 5.743, 10.024], [5.825, 8.978, 11.098], [6.501, 0.987, 10.429], [2.431, 1.623, 7.249], [10.278, 2.245, 7.694], [3.618, 9.364, 13.896], [8.112, 1.146, 10.799], [3.51, 1.493, 8.441], [5.62, 2.829, 5.802], [5.017, 1.381, 7.907], [7.248, 4.637, 16.055], [5.262, 5.088, 10.844], [8.871, 6.285, 6.143], [3.951, 3.213, 13.067], [1.222, 0.842, 10.79], [7.275, 6.494, 6.485], [5.674, 6.451, 11.567], [0.762, 8.078, 11.839], [2.263, 4.556, 7.739], [8.531, 4.134, 8.069], [8.346, 10.024, 10.594], [10.399, 9.663, 7.006], [6.222, 5.468, 5.73], [3.064, 0.186, 9.25], [1.89, 2.0, 18.212], [7.186, 9.444, 7.066], [7.718, 7.354, 20.592], [3.832, 10.998, 24.222], [2.872, 10.162, 19.326], [9.252, 8.719, 20.208], [9.068, 3.351, 22.22], [7.328, 8.558, 24.176], [7.334, 11.0, 24.224], [5.579, 4.599, 23.804], [5.551, 3.334, 20.116], [7.33, 1.94, 22.699], [6.101, 3.513, 15.688], [7.317, 1.998, 20.493], [3.829, 3.305, 24.171], [0.131, 1.805, 17.375], [3.834, 7.185, 22.698], [9.081, 0.821, 22.41], [2.355, 5.325, 18.355], [3.828, 5.748, 24.23], [0.33, 7.332, 20.548], [2.074, 3.345, 22.219], [0.334, 5.745, 24.234], [9.076, 8.599, 22.218], [5.583, 0.822, 22.407], [5.619, 2.244, 18.447], [4.997, 2.113, 13.626], [8.922, 2.06, 18.346], [10.222, 8.438, 16.864], [9.255, 7.486, 18.338], [9.716, 4.944, 19.346], [5.583, 9.85, 23.796], [5.577, 3.348, 22.216], [5.657, 1.225, 15.397], [7.329, 5.75, 24.234], [9.011, 3.276, 20.167], [6.237, 6.962, 18.135], [0.324, 3.303, 24.174], [9.078, 4.6, 23.808], [7.716, 6.061, 19.085], [5.582, 6.069, 22.414], [3.789, 2.141, 20.575], [7.331, 7.188, 22.704], [4.822, 4.779, 19.039], [3.571, 7.342, 20.236], [2.085, 9.847, 23.797], [0.335, 7.182, 22.702], [7.208, 0.99, 18.563], [6.643, 10.647, 16.841], [2.09, 8.594, 22.212], [7.323, 3.307, 24.177], [3.838, 8.556, 24.17], [9.082, 6.073, 22.422], [1.949, 8.501, 20.069], [3.831, 1.936, 22.696], [2.035, 1.279, 20.093], [4.03, 5.953, 16.458], [1.432, 7.958, 18.126], [0.244, 2.216, 20.538], [0.339, 8.553, 24.168], [0.426, 9.99, 20.173], [2.082, 6.067, 22.412], [9.082, 9.852, 23.802], [7.294, 4.492, 20.256], [0.33, 6.676, 16.148], [0.332, 10.994, 24.227], [0.573, 5.864, 18.149], [4.206, 6.69, 18.358], [4.339, 8.514, 17.41], [2.079, 0.819, 22.408], [0.33, 1.935, 22.701], [2.08, 4.599, 23.804], [3.874, 1.456, 16.291], [5.584, 8.598, 22.212], [2.378, 6.257, 14.736], [7.108, 3.198, 13.339], [2.951, 10.073, 17.044], [0.274, 4.04, 16.936], [-0.032, 3.559, 12.042], [8.838, 8.699, 15.495], [4.272, 8.085, 13.078], [10.223, 8.893, 12.802], [7.447, 1.334, 14.476], [6.949, 7.989, 13.326], [4.923, 9.942, 14.716], [6.287, 8.218, 16.119], [2.567, 8.839, 15.005], [10.246, 2.153, 15.458], [3.853, 3.668, 17.143], [8.022, 9.885, 19.228], [8.577, 4.05, 15.221], [9.417, 10.7, 14.109], [0.404, 10.388, 16.816], [8.91, 6.765, 13.712]]}, "notes_on_the_results": {"known_limit": "Where our DFT code holds a lanthanide's 4f shell in the core, it uses pslibrary's PAW files with an added f projector. That projector was set by agreement with VASP, so a repeat in VASP isn't wholly independent. "}, "run_times": ["melt and quench of 2 cells with the learned potential PET-MAD, 64 runs (164 atoms): 1,934 to 5,823 s each on 4 vCPUs (AMD EPYC, Intel Xeon).", "r²SCAN relaxation in VASP, 128 runs (164 atoms): 898 to 4,539 s each on 16 vCPUs (AMD EPYC, Intel Xeon).", "HSE06 single point in VASP, 4 runs (164 atoms): 1,324 to 2,390 s each on 16 vCPUs (AMD EPYC, Intel Xeon)."]}